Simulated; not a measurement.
{"compound": "Yb(bipy)(S2CNEt2)3", "formula": "C25H38N5S6Yb", "g_per_mol": 774.0, "ligands_with_charges_guessed_from_their_bond_lengths": {"bipy": "c1ccnc(c1)-c1ccccn1, bound by 2 N", "S2CNEt2": "CCN(CC)C(=S)[S-], bound by 2 S"}, "crystal": "The start is a measured structure (at 173 K, Liu et al., 2006, doi:10.1021/jp0558674; COD 1505724). As it's used here, it's in P2_1/c and is made of molecules, with 4 C25H38N5S6Yb in a primitive cell.", "method": "Plane-wave PAW DFT in VASP 6.6.1, at 520 eV, without spin–orbit coupling. rev-vdW-DF2 relaxed the crystal, with its cell and in its starting symmetry unless a mode at Γ proved clearly unstable, and the free molecule. r²SCAN-D4, r²SCAN+rVV10 and, in all but the dearest crystals, PBE0-D4 are single points on those structures. The compound is taken to stay this crystal and to evaporate whole: melting, other crystal forms, the loss of a ligand and decomposition weren't calculated, so a value doesn't show that it can be sublimed. Each molecule is in a cube that keeps it over 9 Å from its images, with a dipole correction. The crystal's k-mesh is 2×1×1 for its energies, in a primitive cell of 10.5×17.0×17.2 Å, and repeats over at least 10.5 Å for its relaxation. PBE0's exact exchange is cut off at 7 Å in both phases. No larger or smaller molecule was tried in the vapour. Its vibrations weren't calculated, so it has no vapour pressure, and the crystal's stability is untested.", "known_errors": ["In a check against measurements, rev-vdW-DF2 met our marks for enthalpies and temperatures, but missed our mark for changes between like compounds. They're mostly halides, carbonyls, cyclopentadienyls and β-diketonates, with no amide or alkoxide. Some vibrations, single points and gases' shapes were redone after its first scores.", "On 69 measured crystals the enthalpy's mean error was 13% in rev-vdW-DF2, 13% in r²SCAN-D4, 19% in r²SCAN+rVV10 and 11% in PBE0-D4, with biases of +8%, +3%, +17% and +3%. Part of that is the measurements', as two of one compound differ by 13% on average, in the 39 that have several. In rev-vdW-DF2 the change between 92 like pairs was off by 14 kJ/mol (81% of its mean size), with the right sign in 40 of the 53 changes of 10 kJ/mol or more.", "On 29, the kelvins at which a measured pressure is reached were off by 8%, 12%, 8% and 12%, in that order of methods, and the pressures by a mean 1.0, 1.6, 1.0 and 1.7 powers of ten. For the 16 metal-organics, hypothetical packings included, log10 of the calculated pressure over the measured one averaged +1.2, +1.9, +0.1 and +2.4, and 9 M(acac)3's entropies of sublimation were 12 to 20% too high, which r²SCAN+rVV10's high enthalpies offset.", "Hypothetical packings were off by 24% in 25 enthalpies and 15% in 6 temperatures, in rev-vdW-DF2. The worst temperature, ZrBr4's, was off by -44%.", "A second DFT program, our DFT code, repeated 44 early crystals' static energies on the same structures. It differed by a mean 1.5% in r²SCAN+rVV10, but was always lower in rev-vdW-DF2: by 4 to 7% for compounds with carbon, and by up to 18% for halides.", "In small crystals, 680 eV (six tested) or finer grids (five) moved the static energies by 0.6% at most. Another 3 Å on the least vacuum and the mesh's least repeat (eleven) moved them by up to 0.3%, or 2% in SbI3. A larger cell for the vibrations moved six crystals' entropies by up to 1.6%, and their lowest optical modes by up to 7%, but in 39 whose first cell had forces of over 0.04 eV/Å it moved the entropy by up to 6%, and in 17 of those a low mode by 10 to 58%. ", "For a random 30 early molecules of over 35 atoms, a longer search of the gas's shapes, from another seed, gained at most 0.6 kJ/mol (0.3% of the static energy). "], "spin": {"net_unpaired_electrons": "0", "about": "No other spin of the crystal's own molecule was calculated. The 4f shell of Yb is held in the core, and isn't counted."}, "sublimation": [{"change": "Yb(bipy)(S2CNEt2)3, crystal → Yb(bipy)(S2CNEt2)3, gas", "static_energy_kJ_per_mol": {"rev-vdW-DF2": 264.4, "r²SCAN-D4": 242.8, "r²SCAN+rVV10": 272.3, "PBE0-D4": 239.9, "range": "32.4 kJ/mol, 13% of their mean size"}, "enthalpy_at_298_K_kJ_per_mol_guessed_as_2RT_less": {"rev-vdW-DF2": 259.4, "r²SCAN-D4": 237.8, "r²SCAN+rVV10": 267.3, "PBE0-D4": 234.9, "range": "32.4 kJ/mol, 13% of their mean size"}}], "parts_of_the_first_static_energy_kJ_per_mol": {"parting_the_rigid_molecules_in_rev-vdW-DF2": 286.5, "their_relaxing_in_the_gas_in_rev-vdW-DF2": -22.1, "the_D4_term_of_r²SCAN-D4": 141.4, "the_D4_term_of_PBE0-D4": 234.0}, "in_rev-vdW-DF2": {"mean_bonds_Å": {"measured": {"Yb–S": 2.785, "Yb–N": 2.512}, "relaxed_crystal": {"Yb–S": 2.788, "Yb–N": 2.488}, "gas": {"Yb–S": 2.772, "Yb–N": 2.454}}, "crystal": {"density_g_per_cm3": 1.683, "short_contacts_between_molecules_Å": {"S···H": 2.66, "C···H": 2.64, "S···C": 3.42}, "space_group": "P2_1/c", "hall_symbol": "-P 2ybc", "cell_Å_and_degrees": [17.247, 10.475, 17.036, 90.0, 97.092, 90.0], "fractional_sites": "Yb 0.7495 0.0447 0.6376; S 0.8871 0.1290 0.7229; S 0.7472 0.2922 0.6938; S 0.6109 0.0324 0.7120; S 0.7486 0.8719 0.7601; S 0.8516 0.8389 0.6071; S 0.6854 0.8563 0.5413; N 0.8906 0.3816 0.7455; N 0.6050 0.8106 0.7908; N 0.7718 0.6473 0.5297; N 0.6598 0.1489 0.5295; N 0.8167 0.1341 0.5299; C 0.5623 0.2474 0.4001; C 0.8962 0.2691 0.4232; C 0.5306 0.1880 0.4620; C 0.9368 0.1893 0.4793; C 0.6431 0.2550 0.4028; C 0.8153 0.2768 0.4190; C 0.8462 0.2793 0.7227; C 0.6501 0.8962 0.7586; C 0.7705 0.7681 0.5566; C 0.5815 0.1405 0.5251; C 0.8947 0.1247 0.5315; C 0.6906 0.2051 0.4685; C 0.7766 0.2068 0.4727; C 0.0153 0.3736 0.6878; C 0.8487 0.5504 0.8347; C 0.6348 0.5859 0.7613; C 0.5019 0.8874 0.8688; C 0.8880 0.5861 0.4677; C 0.6506 0.5224 0.5379; C 0.9760 0.3708 0.7631; C 0.8590 0.5117 0.7502; C 0.6368 0.6893 0.8244; C 0.5207 0.8283 0.7916; C 0.8434 0.5703 0.5389; C 0.7030 0.5879 0.4844; H 0.5247 0.2869 0.3498; H 0.9261 0.3238 0.3813; H 0.4674 0.1786 0.4615; H 0.0001 0.1768 0.4825; H 0.6683 0.2978 0.3532; H 0.7831 0.3366 0.3736; H 0.5590 0.0922 0.5746; H 0.9241 0.0626 0.5772; H 0.0792 0.3669 0.7026; H 0.0022 0.4635 0.6552; H 0.9951 0.2929 0.6492; H 0.8285 0.6502 0.8348; H 0.9041 0.5433 0.8744; H 0.8051 0.4894 0.8586; H 0.6567 0.4946 0.7875; H 0.6717 0.6133 0.7157; H 0.5746 0.5706 0.7328; H 0.5250 0.9854 0.8753; H 0.5274 0.8314 0.9203; H 0.4382 0.8905 0.8693; H 0.9416 0.5278 0.4751; H 0.9046 0.6868 0.4616; H 0.8526 0.5570 0.4124; H 0.6018 0.4741 0.5020; H 0.6264 0.5933 0.5759; H 0.6834 0.4507 0.5761; H 0.9907 0.2820 0.7960; H 0.9959 0.4513 0.8020; H 0.8030 0.5166 0.7117; H 0.9002 0.5774 0.7260; H 0.6016 0.6614 0.8714; H 0.6969 0.7053 0.8524; H 0.4987 0.8888 0.7410; H 0.4930 0.7335 0.7832; H 0.8262 0.4699 0.5466; H 0.8793 0.6010 0.5934; H 0.7247 0.5196 0.4430; H 0.6706 0.6623 0.4488"}, "gas": {"Yb(bipy)(S2CNEt2)3": {"search": "The learned potential OrbMol-v2 relaxed 40 shaken starts, with any groups turned, and no other isomer tried. DFT relaxed the shape that it has in the crystal's start, and the potential's lowest. They ended within 0.3 kJ/mol.", "ligand_atoms_at_bonding_distance": "Yb has 2 N and 6 S", "dipole_D": 4.83, "structure_Å": "Yb 0.015 0.056 0.009; S -0.527 -0.133 2.668; S -0.741 2.466 1.259; S -2.552 0.421 -0.926; S -1.443 -2.265 -0.453; S 1.649 -2.111 0.736; S 1.603 -0.962 -1.990; N -1.313 2.135 3.849; N -3.842 -1.842 -1.568; N 2.436 -3.446 -1.444; N 0.585 1.860 -1.564; N 2.074 1.240 0.595; C 1.394 3.728 -3.476; C 4.277 2.747 1.407; C 0.220 3.001 -3.651; C 3.837 1.669 2.171; C 2.154 3.508 -2.333; C 3.602 3.055 0.230; C -0.896 1.552 2.700; C -2.720 -1.295 -1.044; C 1.957 -2.286 -0.940; C -0.143 2.079 -2.674; C 2.736 0.943 1.726; C 1.728 2.567 -1.385; C 2.499 2.282 -0.156; C -0.200 1.365 5.932; C -3.116 3.824 3.600; C -3.469 -3.864 -2.959; C -5.987 -0.733 -0.985; C 4.149 -4.602 -0.066; C 1.376 -4.170 -3.564; C -1.476 1.375 5.092; C -1.644 3.561 3.914; C -4.015 -3.295 -1.651; C -4.950 -1.024 -2.068; C 2.714 -4.603 -0.587; C 2.637 -3.641 -2.883; H 1.721 4.454 -4.222; H 5.134 3.345 1.722; H -0.411 3.134 -4.531; H 4.333 1.387 3.101; H 3.083 4.056 -2.188; H 3.926 3.902 -0.371; H -1.055 1.483 -2.761; H 2.350 0.094 2.290; H -0.364 0.812 6.870; H 0.117 2.388 6.189; H 0.611 0.874 5.377; H -3.334 4.901 3.672; H -3.775 3.294 4.304; H -3.348 3.488 2.580; H -3.633 -4.952 -3.001; H -2.389 -3.672 -3.029; H -3.965 -3.410 -3.831; H -5.525 -0.162 -0.167; H -6.405 -1.664 -0.570; H -6.817 -0.141 -1.399; H 4.331 -5.493 0.554; H 4.326 -3.709 0.550; H 4.875 -4.607 -0.894; H 1.555 -4.316 -4.641; H 0.554 -3.450 -3.437; H 1.064 -5.134 -3.134; H -1.770 0.349 4.831; H -2.308 1.835 5.650; H -1.000 4.093 3.199; H -1.389 3.911 4.928; H -5.093 -3.504 -1.552; H -3.500 -3.749 -0.793; H -4.533 -0.085 -2.457; H -5.406 -1.570 -2.911; H 2.515 -5.507 -1.185; H 2.001 -4.584 0.250; H 3.477 -4.344 -3.005; H 2.934 -2.679 -3.323"}}}, "run_times": ["r²SCAN single point on a molecule, to choose its spin, in VASP (75 atoms): 99 s on 32 vCPUs (AMD EPYC).", "rev-vdW-DF2 relaxation of a crystal and its cell in VASP (300 atoms): 1,988 s on 32 vCPUs (AMD EPYC).", "single points on a crystal, up to r²SCAN+rVV10, in VASP (300 atoms): 1,059 s on 32 vCPUs (Intel Xeon).", "single points on a crystal, up to PBE0, in VASP (300 atoms): 8,224 s on 32 vCPUs (AMD EPYC).", "rev-vdW-DF2 single point on a molecule in its crystal's shape, in VASP (75 atoms): 152 s on 32 vCPUs (AMD EPYC).", "a search of a molecule's shapes, with the learned potential OrbMol-v2 (75 atoms): 321 s on 8 vCPUs (AMD EPYC).", "rev-vdW-DF2 relaxation of a molecule in VASP, 2 runs (75 atoms): 2,009 to 3,106 s each on 32 vCPUs (AMD EPYC, Intel Xeon).", "single points on a molecule, up to r²SCAN+rVV10, in VASP (75 atoms): 798 s on 32 vCPUs (AMD EPYC).", "single points on a molecule, up to PBE0, in VASP (75 atoms): 549 s on 32 vCPUs (AMD EPYC)."]}